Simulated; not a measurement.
{"formula": "CdMnCl6", "space_group": "R-3m", "property": "orbital make-up of the electronic states", "method": {"name": "r²SCAN+U+rVV10 (U = 1.7 eV on Mn), with Löwdin's projections of the states", "program": "our DFT code", "known_error": "In our tests on eleven compounds of Cr to Ni, VASP's U, which acts on other orbitals than our DFT code's, gave the d states 1 to 9 points more of the valence edge, in one made the lowest empty state another band's, and moved the d states' centre up by up to 0.4 eV and the anion's p down by up to 0.6 in the five where those were compared, while another choice of orbitals often changes a share by 10 to 60% of itself."}, "notes": ["Our DFT code projects the states on free atoms' orbitals, made orthogonal by Löwdin's method, and our own script averages over energy, so counts and shares are approximate.", "A shell's centre is the mean energy of the middle 80% of its filled states, over all its element's atoms, and its marks are the means around their 10% and 90% points. Its count includes its share of the bonds, so a formally empty shell has one too.", "In our tests against measurement (in arXiv:1505.05245 and arXiv:2007.11150), r²SCAN put the d states of Zn and Cd 1.6 to 3.2 eV too high.", "Energies are from the valence-band top, and states are counted down to −12 eV, or −17 for Cd 4d and Cl 3p. A shell may have gaps between its marks, so its centre is a mean and needn't be a level. Weight in a distant band can pull a mark far out, and the centre too.", "The U lowers the filled states of the shell that it acts on and raises the empty ones, so these figures depend on its size.", "The shares of the highest filled and the lowest empty state are means over any states that are degenerate with them. Those within 0.3 eV can differ, since a flatter band nearby can outweigh that state.", "The rest of the states lies in shells that aren't named, such as most elements' outer s, or in no orbital, as between the atoms. Most metals' empty p shells aren't projected on, so their neighbours' counts and shares take in part of that weight.", "The remaining notes are on the crystal's structure and ground state.", "In our tests on five chlorides and bromides, the gap in r²SCAN with a U was up to 1.5 eV too narrow.", "r²SCAN+U+rVV10 can choose the wrong magnetic order, or give one to a crystal that really has none."], "caution": "The crystal's structure or ground state is in some doubt; see the notes after the results.", "structure": {"cell": {"a": 12.267, "c": 6.386}, "sites": [["Cd", "3a", 0, 0, 0], ["Mn", "3b", 0, 0, 0.5], ["Cl", "18h", 0.0878, 0.9122, 0.2889]], "relaxed_in": "r²SCAN+U+rVV10 (U = 1.7 eV on Mn)", "starting_structure": "a calculated one from the Alexandria database"}, "values": {"filled_shells": {"Cd 4d": {"electrons_per_atom": 10.0, "centre_eV": -6.71, "lower_mark_eV": -6.8, "upper_mark_eV": -6.1}, "Mn 3d": {"electrons_per_atom": 5.0, "centre_eV": -3.86, "lower_mark_eV": -4.8, "upper_mark_eV": -2.0}, "Cl 3p": {"electrons_per_atom": 5.4, "centre_eV": -1.61, "lower_mark_eV": -3.7, "upper_mark_eV": -0.2}}, "shares_within_0.3_eV_of_the_valence_band_top_percent": {"Cl 3p": 97, "Cd 4d": 2}, "shares_within_0.3_eV_of_the_conduction_band_bottom_percent": {"Cl 3p": 63, "Mn 3d": 35, "the rest": 2}, "shares_of_the_highest_filled_state_percent": {"Cl 3p": 94, "Cd 4d": 4, "Mn 3d": 1}, "shares_of_the_lowest_empty_state_percent": {"Cl 3p": 61, "Mn 3d": 37, "the rest": 2}}, "ground_state": {"method": "r²SCAN+U+rVV10", "program": "our DFT code", "energy_above_hull_meV_per_atom": 130, "magnetic_order": "antiferromagnetic"}, "notes_on_the_results": {"notes": ["The remaining notes are on the crystal's structure and ground state.", "Another structure of this formula, one built by analogy with a form of FeHfCl₆, in space group P-31c, lies 94 meV per atom below the crystal."]}, "run_times": {"this_property": ["Our DFT code, r²SCAN+U+rVV10 single point with density of states (16 atoms, 48 k-points, 320-point k-mesh for the density of states, spin-polarised): 1.7 min on 16 vCPUs (Intel Xeon)."]}}